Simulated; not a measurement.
{"film": "amorphous Zr₂Al₂O₇", "guest": "Be", "method": "Plane-wave PAW DFT in our DFT code, at Γ, in fixed periodic cells with one added atom of the guest. Many starts were proposed by a learned potential, and r²SCAN found every structure here, with a cutoff of 330 eV, coarse grids and a held total spin. Energies are single points at those structures, with a free spin and the program's search for lower electronic states, in r²SCAN, r²SCAN+rVV10 and PBEsol at 570 eV, and in HSE06 and DD-PBE0 at 510 eV. (The cutoffs are smooth, and the program's warnings quote their upper ends, 10% higher.) Another method may prefer another site, spin or path than r²SCAN's. DD-PBE0 is PBE0 with 1/ε∞ of exact exchange, here 0.26. A full shell with a wide gap was tested for a magnetic state only in r²SCAN. There is no spin–orbit coupling, and no thermal or zero-point term. A cell's highest filled and lowest empty Kohn–Sham levels are given where they lie at the guest, shifted for its images, which can put them outside the gap.", "cells": "The film is modelled by 6 periodic cells, with no surface, which were chosen from 8 for a low energy and a wide gap. First the learned potential PET-MAD-S 1.6 quenched them from the melt at a median rate of about 60 K/ps, with springs to keep hot anions from pairing. r²SCAN, in an earlier build of our DFT code, then aged each by keeping whichever of over 100 local disturbances lowered it, and r²SCAN+rVV10 relaxed it to zero stress. This record uses 2 of them.", "check_against_measurements": "We found no measured energy of solution or charge level to check these against. Ten ions' bonds in silica, two silicate glasses and As₂Se₃ were a mean of 3.7% from those in X-ray absorption, and mostly too long, which missed our mark of 3%. The measured ions have compensating charges nearby, which these lack, and six are in a glass of another composition.", "known_errors": "Cells scatter by a median 0.14 eV, and in 10 trials another seed's first search moved the stablest energy by a mean of 0.15 eV (each about 6% of a typical one), and at worst by 0.65 eV. In cells four times as large, 9 energies at charge +1 moved by a mean of 0.02 eV (about 1%), 16 at +2 by 0.10 eV (2%), and 10 at higher charges by 0.25 eV (5%), and at worst by 0.53 eV. About a tenth of charged sites have a potential that is centred away from the guest, and can be further off. VASP's r²SCAN, at the same structures, differed from 21 energies of solution by a mean of 0.04 eV (1.5%). A search twice as hard found a site over 0.1 eV lower for 16 of 81 charges, and ended that much higher for 3. Real films have rarer and deeper sites, and other defects, than a few small cells do, and their density may differ.", "film_alone": {"atoms_in_a_cell": {"Al": 20, "O": 70, "Zr": 20}, "density_g_per_cm3": 4.74, "r²SCAN_permittivity_at_Γ_as_a_median_of_three_cells": {"static": 15.85, "optical": 3.91}, "gap_at_Γ_eV": {"r²SCAN": 4.27, "r²SCAN+rVV10": 4.26, "PBEsol": 3.74, "HSE06": 5.4, "DD-PBE0": 6.26}}, "definitions": "An energy of solution is that of moving one atom from its own crystal (hcp Be, relaxed in each semilocal method on a dense mesh), or from the vacuum, to the lowest site found in a cell. Any electrons go to or from the middle of that method's gap. A real contact sets another Fermi level, and each eV higher adds the charge × 1 eV, so a negative energy needn't mean that the metal dissolves. A charge is the whole cell's, and needn't be the guest's oxidation state. Its images are corrected by Kumagai and Oba's scheme. Charges from 0 to +2 were tried. A learned potential relaxed over 100 starts in a cell, in its voids and its bonds, and at each charge r²SCAN relaxed the lowest few and some others. In cell 1 r²SCAN also started from low sites found there for Cu and Ge. In cell 2 r²SCAN also started from low sites found there for Ge and Cu. The guest replaces no atom, so a slow reaction with the film could end lower. A charge has values only if r²SCAN leaves no loose electron, hole or spin in the film in at least half of the cells, though the film's own bonds may take up or give a pair of electrons. A level under 0 or over the gap lies in a band. Two of the film's atoms count as bonded up to 0.33 Å over their covalent radii's sum, unless both are Si, Ge, B or P and they share two or more N, O or C neighbours. A bond is listed as broken or made only if their distance also changes by over 0.5 Å, and a metal's contacts with metals, Si or Ge aren't listed.", "stablest_charge_at_mid-gap": {"r²SCAN": "+2", "r²SCAN+rVV10": "+2", "PBEsol": "+2", "HSE06": "+2", "DD-PBE0": "+2"}, "its_mean_energy_of_solution_eV": {"from_its_crystal": {"r²SCAN": -2.59, "r²SCAN+rVV10": -2.65, "PBEsol": -2.47}, "from_the_free_atom": {"r²SCAN": -6.38, "r²SCAN+rVV10": -6.53, "PBEsol": -6.45, "HSE06": -6.73, "DD-PBE0": -6.77}}, "methods_agree_on": {"the_sign_from_its_crystal": true, "the_sign_from_the_free_atom": true}, "by_charge": {"+2": {"mean_from_its_crystal_eV": {"r²SCAN": -2.59, "r²SCAN+rVV10": -2.65, "PBEsol": -2.47}, "mean_from_the_free_atom_eV": {"r²SCAN": -6.38, "r²SCAN+rVV10": -6.53, "PBEsol": -6.45, "HSE06": -6.73, "DD-PBE0": -6.77}, "r²SCAN_lowest_sites": {"cell 1": {"from_its_crystal_eV": -2.49, "charge_correction_in_that_eV": 0.4, "film's_bonds_changed": {"broken": {"Al–O": 1, "Zr–O": 4}, "made": {"Al–O": 2}}, "neighbours_Å": "O 1.56, O 1.58, O 1.59, O 1.88", "guest's_Bader_charge_e": 1.75, "cell's_moment_μB": 0, "atoms_within_3.6_Å_of_the_guest_xyz": "O -1.44 0.00 0.60; O 1.21 -0.70 0.72; O 0.04 1.34 -0.86; O -0.08 -1.02 -1.57; Al 0.75 -2.42 -0.61; Zr -2.07 1.44 -0.79; O 1.98 1.80 0.74; Al 1.00 -0.97 2.47; O -1.07 -2.69 -0.15; Al -1.93 -1.64 -1.46; Zr 0.83 0.42 -2.77; O -0.12 0.23 3.10; Zr 3.14 0.12 0.07; Zr 0.59 3.20 -0.03; O 2.62 0.89 -1.77; O 2.59 -1.81 -1.03; Zr -1.94 -1.14 2.45; O -0.12 -2.27 2.48; O -2.96 -0.08 -1.75; O -0.33 2.96 1.95"}, "cell 2": {"from_its_crystal_eV": -2.68, "charge_correction_in_that_eV": 0.39, "film's_bonds_changed": {"broken": {"Zr–O": 1}, "made": {"Zr–O": 2}}, "neighbours_Å": "O 1.59, O 1.60, O 1.63, O 1.63", "guest's_Bader_charge_e": 1.75, "cell's_moment_μB": 0, "atoms_within_3.6_Å_of_the_guest_xyz": "O -0.91 0.03 -1.30; O -0.62 -1.15 0.91; O 0.69 1.33 0.64; O 1.31 -0.76 -0.60; Al 2.30 0.39 0.46; Zr -1.36 -2.05 -1.12; Al -1.09 -0.42 2.49; Zr 0.75 0.15 -2.74; O -1.83 1.18 2.03; O -1.39 2.46 -1.01; Al 0.34 2.96 -0.45; O 2.03 -0.98 2.09; Zr 0.83 -2.65 1.43; Al -0.15 2.12 2.32; Zr -2.78 1.02 -1.20; O 0.72 2.21 -2.21; O -0.06 -1.79 -2.77; O -3.18 -0.95 -0.49; O 0.22 0.61 3.39; Al 2.71 -1.77 -1.20; O 0.00 -3.44 -0.49; O 3.14 1.46 -0.88"}}}}, "charges_with_no_value": {"0": "In r²SCAN an electron lies in the film, away from the guest, in most or all of the cells.", "+1": "In r²SCAN an electron lies in the film, away from the guest, in most or all of the cells."}, "run_times": ["the guest's starting places, by geometry alone, 2 runs: 7 to 9 s each on 4 vCPUs (AMD EPYC 9755).", "relaxations with a learned potential, and not DFT, 12 runs (111 atoms): 6 to 19 s each on one shared H100.", "relaxations at each charge, in r²SCAN at the searches' cutoff, in our DFT code, 2 runs (111 atoms): 35 to 36 s each on one H100.", "relaxations at each charge, in r²SCAN at the searches' cutoff, in our DFT code, 4 runs (111 atoms): 3 to 255 s each on 4 vCPUs (AMD EPYC 9755).", "single points in r²SCAN, then r²SCAN+rVV10, then PBEsol, with the search for lower states, in our DFT code, 4 runs (110 to 111 atoms): 90 to 149 s each on 8 vCPUs (AMD EPYC, AMD EPYC 9755).", "single points in HSE06, then DD-PBE0, with the search for lower states, in our DFT code, 2 runs (110 atoms): 14 to 20 s each on one H200.", "relaxations of the film with the guest taken out, in r²SCAN at the searches' cutoff, in our DFT code, 2 runs (110 atoms): 72 to 161 s each on 4 vCPUs (AMD EPYC 9755).", "single points in r²SCAN, with the search for lower states, in our DFT code, 2 runs (110 atoms): 80 to 105 s each on 8 vCPUs (AMD EPYC 9755).", "single points in HSE06, then DD-PBE0, with the search for lower states, in our DFT code, 2 runs (111 atoms): 16 to 17 s each on one H100.", "the free atom in r²SCAN, in our DFT code (1 atoms): 161 s on 8 vCPUs (AMD EPYC).", "the free atom in r²SCAN+rVV10, in our DFT code (1 atoms): 165 s on 8 vCPUs (AMD EPYC).", "the free atom in PBEsol, in our DFT code (1 atoms): 28 s on 8 vCPUs (AMD EPYC).", "the free atom in HSE06, in our DFT code (1 atoms): 61 s on 8 vCPUs (AMD EPYC).", "the free atom in DD-PBE0, in our DFT code (1 atoms): 61 s on 8 vCPUs (AMD EPYC 9755).", "the guest's own crystal, relaxed in r²SCAN, in our DFT code (2 atoms): 19 s on 8 vCPUs (AMD EPYC).", "the guest's own crystal, relaxed in r²SCAN+rVV10, in our DFT code (2 atoms): 23 s on 8 vCPUs (AMD EPYC).", "the guest's own crystal, relaxed in PBEsol, in our DFT code (2 atoms): 16 s on 8 vCPUs (AMD EPYC)."]}